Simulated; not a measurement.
{"step": "H in the N vacancy → the vacancy + H on a nearby anion, in a cell of charge +2", "site": "a vacancy of N", "place": "2.1 Å into the amorphous Si₃N₄ from interface 1, Si(001) under Si₃N₄", "stack": "Si₃N₄ on Si(001)", "series": ["the reactions of one N vacancy (at N224, a vacancy of N) in a stack of Si₃N₄ on Si(001), by the reagent", "the step H in the N vacancy → the vacancy + H on a nearby anion, in a cell of charge +2, at the N vacancy of amorphous Si₃N₄ in a stack of Si₃N₄ on Si(001), by its depth at interface 1, Si(001) under Si₃N₄"], "model": "The clean cell has 253 atoms and is 11.5 × 11.5 Å in the plane. It repeats 19 Å of Si and 10 Å of amorphous Si₃N₄, with no vacuum. In the plane the Si has r²SCAN's lattice constant (a = 5.444 Å). The film is one small network of about 2.9 g/cm³, which stands in for the glass. 12% of its atoms are H, which its band edges and permittivity leave out. The channel's atoms with one, two and three bonds to N number 1, 6 and 2 at interface 1, and 2, 5 and 3 at interface 2. The cell has one twofold N atom and one fourfold N atom. The cell is one of 48 networks that were annealed by switching bonds under a model of springs, with 18 H atoms on chosen sorts of site. The learned potential PET-MAD relaxed the lowest, and r²SCAN chose among eight for a low energy, a clean gap, a small field in the channel and a usual density. The cell was aged until 47 anneals and pushes with PET-MAD proposed nothing that r²SCAN put 0.01 eV lower. r²SCAN then relaxed its atoms and its period. A real interface has many local structures, and this is only one.", "method": "Plane-wave PAW DFT in our DFT code, with waves that fade out about a cutoff of 510 eV and end at 561, the one k-point (¼, ¼, ¼) and 0.01 eV of Gaussian smearing. A model of springs sketched routes for this step, with its possible partners and the sides from which they meet. A learned potential followed those, and proposed 4 routes. The meta-GGA r²SCAN took a single point at each one's top, and relaxed the ends of the lowest 2, with all atoms free in a fixed lattice. It ran a climbing-image nudged elastic band of five inner images on 1 of them. The screened hybrid HSE06 then relaxed that route's ends and band again. The values in the double range-separated hybrid HISS are single points on HSE06's structures. A charge's periodic images are removed by this study's own solution of Komsa and Pasquarello's model for layered dielectrics. A band edge is the bulk's in the same functional, lined up by the potential in its layer. Every functional's start, top and end were solved with a search for lower electronic states. This is one step at one site of one model, and another mechanism can be lower. The energies have no vibrations, tunnelling or temperature.", "known_errors": "Against 10 measured activation energies of H₂'s reaction with dangling bonds and of the H's loss, with zero-point terms, HSE06 was 0.35 eV off on average (16% of their size). That missed our marks, but beat predicting no change between like cases. The others' mean misses were: HISS 0.36 eV (17%), r²SCAN 0.39 eV (18%). At the Si and Ge of a channel, its barriers counted from H₂ in the gas were on average 0.33 eV too low (21%), and its energies to free an H atom 0.48 eV too high (18%). Some of the measured barriers count from H₂ dissolved in the oxide, which could move that first error by 0.1 eV (6%) either way. Those are all in Si, SiGe, SiC or SiO₂, and no other material's, passivant's or step's energy was checked. In 162 cases drawn at random, a wider search from another seed found a top over 0.1 eV lower in r²SCAN for 11, by up to 1.05 eV (65% of its barrier). In 124 cases, VASP's r²SCAN barrier on the same structures differed by 0.01 eV on average (0.9%).", "notes": ["In HSE06 the path passes a well of at least 0.26 eV, so it is more than one step, and only one of its tops was climbed.", "In r²SCAN another route's end, with the products placed otherwise, lies 0.41 eV under this one's, so the barrier from there is that much higher."], "conventions": "The reaction energy is the end's less the start's. Each is this route's own local minimum, with the reactants or the products side by side, and their lowest form can lie well under it. Atoms keep their numbers in the clean stack, but for added ones and the site's own H, which follow those, and z runs across the layers. Each near atom is given in one periodic image, so a bond may cross the cell's edge. An IAO charge is an atom's charge in our DFT code's intrinsic atomic orbitals. This thin cell's gap is wider than the bulk's, so it can hold a carrier on atoms that it would leave in a thick layer.", "bonds_in_HSE06": {"broken": ["N127–Si163", "Si192–H254"], "formed": ["Si163–Si191", "N230–H254"]}, "barrier_eV": {"HSE06": 1.78, "HISS": 2.07, "r²SCAN": 1.65}, "reverse_barrier_eV": {"HSE06": 0.9, "HISS": 1.02, "r²SCAN": 0.75}, "reaction_energy_eV": {"HSE06": 0.88, "HISS": 1.05, "r²SCAN": 0.9}, "agreement_of_the_functionals": {"spread_of_the_barrier": "0.42 eV, or 24% of HSE06's barrier", "all_give_the_reaction_energy_one_sign": true}, "paths": {"HSE06": {"distance_along_it_angstrom": [0.0, 0.9, 2.1, 3.02, 3.79, 4.79, 5.54], "uncorrected_energy_eV": [0.0, 0.15, 0.51, 0.25, 0.46, 1.76, 0.85], "lengths_angstrom": {"N127–Si163": [1.99, 2.06, 3.03, 3.33, 3.35, 3.4, 3.45], "Si163–Si191": [3.87, 3.79, 3.22, 2.89, 3.0, 2.85, 2.5], "Si163–H254": [3.08, 2.99, 2.24, 1.59, 1.62, 1.86, 2.16], "Si192–H254": [1.57, 1.57, 1.67, 2.57, 2.08, 2.01, 2.43], "N230–H254": [2.68, 2.69, 2.72, 2.84, 2.57, 1.5, 1.03]}}, "r²SCAN": {"distance_along_it_angstrom": [0.0, 0.84, 1.72, 2.78, 3.56, 4.35, 5.03], "uncorrected_energy_eV": [0.0, 0.14, 0.43, 0.28, 0.6, 1.64, 0.87], "lengths_angstrom": {"N127–Si163": [2.0, 2.06, 2.82, 3.33, 3.32, 3.4, 3.44], "Si163–Si191": [3.88, 3.81, 3.39, 2.95, 3.05, 2.83, 2.55], "Si163–H254": [3.08, 2.99, 2.5, 1.61, 1.77, 1.89, 2.16], "Si192–H254": [1.56, 1.57, 1.59, 2.35, 1.76, 1.95, 2.37], "N230–H254": [2.68, 2.69, 2.71, 2.78, 2.37, 1.51, 1.04]}}}, "hydrogen's_vibrations_in_r²SCAN": {"moving_atoms_with_all_others_held": ["H254"], "harmonic_modes_per_cm": {"start": [758, 1119, 1853], "top": ["1244i", 896, 1328], "end": [936, 1349, 2959]}, "zero_point_energy_to_add_eV": {"barrier": {"H": -0.093, "D": -0.066}, "reverse_barrier": {"H": -0.187, "D": -0.132}, "reaction_energy": {"H": 0.094, "D": 0.066}}}, "rates": {"about": "Estimates as (kT/h) exp(−barrier/kT), with any zero-point term above, and with no entropy or tunnelling. They are for atoms that already lie as at that end, so the supply of a reactant isn't in them. A barrier under 0.15 eV has none, nor has a path with no top between its ends, or an end that is held or that lies over a dip. The isotope ratio is from the harmonic partition functions of the modes above. An error of 0.1 eV is a factor of 18 at 125 °C, and of 6 at 400 °C.", "forward at 125 °C": {"log10_per_second": {"HSE06": -8.4, "HISS": -12.1, "r²SCAN": -6.8}, "spread_in_decades": 5.3, "rate_over_that_with_D_for_every_moving_H": 2.3}, "forward at 400 °C": {"log10_per_second": {"HSE06": 0.5, "HISS": -1.7, "r²SCAN": 1.5}, "spread_in_decades": 3.2, "rate_over_that_with_D_for_every_moving_H": 1.8}, "reverse at 125 °C": {"log10_per_second": {"HSE06": 3.9, "HISS": 2.4, "r²SCAN": 5.8}, "spread_in_decades": 3.4, "rate_over_that_with_D_for_every_moving_H": 4.9}, "reverse at 400 °C": {"log10_per_second": {"HSE06": 7.8, "HISS": 6.9, "r²SCAN": 8.9}, "spread_in_decades": 2.0, "rate_over_that_with_D_for_every_moving_H": 2.6}}, "electrons_in_HSE06": {"gap of Si, eV": 1.13, "start": {"iao_charges": {"H254": -0.16, "Si163": 1.48, "Si191": 1.43, "Si192": 1.34, "N230": -1.09}}, "top": {"iao_charges": {"H254": 0.05, "Si163": 1.18, "Si191": 1.35, "Si192": 1.32, "N230": -1.0}, "localised orbitals over the valence edge of Si": [{"eV": 0.48, "spin": "both", "filling": 0.0, "largest_shares": {"Si192": 0.21, "Si163": 0.17, "H254": 0.13, "N200": 0.06}}]}, "end": {"iao_charges": {"H254": 0.26, "Si163": 1.05, "Si191": 1.17, "Si192": 1.39, "N230": -0.9}, "localised orbitals over the valence edge of Si": [{"eV": 0.54, "spin": "both", "filling": 0.0, "largest_shares": {"Si192": 0.32, "Si163": 0.1, "H254": 0.08, "N200": 0.07}}]}}, "ends_in_HSE06": {"start": [{"atom": "H254", "bonds_angstrom": {"Si192": 1.566}}, {"atom": "Si163", "bonds_angstrom": {"N222": 1.689, "N143": 1.708, "N245": 1.711, "N127": 1.992}, "bond_angles_degrees": [88.3, 104.7, 110.6, 112.8, 115.9, 121.1]}, {"atom": "Si191", "bonds_angstrom": {"N208": 1.676, "N242": 1.715, "N248": 1.716}, "bond_angles_degrees": [112.4, 117.4, 128.4]}, {"atom": "Si192", "bonds_angstrom": {"H254": 1.566, "N200": 1.699, "N206": 1.714, "N242": 1.756}, "bond_angles_degrees": [89.4, 104.9, 109.2, 109.6, 120.1, 123.2]}, {"atom": "N230", "bonds_angstrom": {"Si181": 1.738, "Si177": 1.745, "Si166": 1.822}, "bond_angles_degrees": [101.0, 127.4, 128.9]}], "end": [{"atom": "H254", "bonds_angstrom": {"N230": 1.033}}, {"atom": "Si163", "bonds_angstrom": {"N143": 1.738, "N245": 1.752, "N222": 1.756, "Si191": 2.5}, "bond_angles_degrees": [83.2, 106.0, 106.1, 106.2, 116.0, 137.8]}, {"atom": "Si191", "bonds_angstrom": {"N208": 1.719, "N248": 1.741, "N242": 1.766, "Si163": 2.5}, "bond_angles_degrees": [79.6, 93.7, 108.1, 112.9, 125.2, 127.6]}, {"atom": "Si192", "bonds_angstrom": {"N200": 1.667, "N242": 1.69, "N206": 1.695}, "bond_angles_degrees": [113.0, 115.1, 123.7]}, {"atom": "N230", "bonds_angstrom": {"H254": 1.033, "Si177": 1.815, "Si181": 1.816, "Si166": 2.035}, "bond_angles_degrees": [93.9, 98.7, 99.3, 100.0, 124.0, 132.1]}]}, "near_atoms_in_HSE06_angstrom": {"start": {"H254": [1.02, -0.55, -0.04], "N230": [-1.08, 1.03, 0.48], "Si163": [1.43, 2.09, -1.59], "Si192": [0.69, -1.59, 1.09], "N143": [1.54, 2.0, 0.11], "N206": [-1.02, -1.73, 1.08], "Si177": [-1.71, -0.19, 1.56], "N245": [-0.25, 1.99, -1.92], "Si181": [-1.74, 1.59, -1.03], "Si166": [0.06, 2.39, 0.89], "Si191": [2.22, -1.65, -0.93], "N242": [1.76, -2.74, 0.3], "N200": [1.23, -1.31, 2.67], "H144": [2.45, 2.18, 0.51], "N197": [-1.12, 0.2, 3.1], "N222": [2.54, 1.15, -2.45], "N208": [3.46, -0.58, -0.59], "N248": [1.85, -1.72, -2.61], "N232": [0.05, 2.57, 2.61], "N218": [-2.5, 3.01, -0.43], "Si171": [-1.59, -3.39, 1.02], "Si183": [-0.34, 3.72, -1.75], "Si114": [1.88, -0.09, -3.58], "Si161": [4.01, 0.82, -1.57], "Si190": [1.45, -4.31, 1.1], "H128": [1.77, 4.54, -1.42], "Si154": [2.38, -2.47, 3.3], "N127": [1.38, 3.98, -2.19]}, "top, those over 0.1 Å from the start": {"H254": [0.0, 0.0, 0.0], "N230": [-1.08, 0.91, 0.52], "Si163": [1.14, 0.99, -1.08], "N143": [1.53, 1.69, 0.45], "Si177": [-1.79, -0.24, 1.66], "N245": [-0.23, 1.75, -1.78], "Si166": [0.07, 2.38, 1.0], "N242": [1.65, -2.65, 0.27], "H144": [2.35, 2.28, 0.42], "N222": [2.39, 1.02, -2.29], "N232": [-0.03, 2.6, 2.69], "Si183": [-0.09, 3.5, -1.8], "H128": [2.18, 3.54, -2.21], "N127": [1.37, 4.09, -2.44]}, "end, those over 0.1 Å from the start": {"H254": [-0.48, 0.22, 0.13], "N230": [-1.16, 0.9, 0.51], "Si163": [1.15, 0.88, -1.13], "Si192": [0.61, -1.66, 1.22], "N143": [1.48, 1.59, 0.43], "N206": [-1.08, -1.74, 1.16], "Si177": [-1.84, -0.27, 1.72], "N245": [-0.25, 1.72, -1.76], "Si166": [0.12, 2.41, 0.99], "Si191": [2.01, -1.46, -1.01], "N242": [1.63, -2.62, 0.27], "H144": [2.36, 2.11, 0.42], "N222": [2.41, 1.06, -2.34], "N248": [1.89, -1.71, -2.73], "N232": [-0.02, 2.59, 2.68], "Si183": [-0.07, 3.48, -1.82], "H128": [2.15, 3.4, -2.36], "N127": [1.38, 4.06, -2.47]}}, "run_times": ["r²SCAN relaxation in our DFT code (253 atoms): 48 s on 16 vCPUs (AMD EPYC).", "r²SCAN single point with a search for lower states in our DFT code, 4 runs (253 atoms): 81 to 390 s each on 16 vCPUs (AMD EPYC, AMD EPYC 9755, Intel Xeon).", "sketches of the reaction's routes from a model of springs: 3 s on 2 vCPUs (Intel Xeon).", "searches for saddles and their ends with a learned potential, and not DFT (253 atoms): 64 s on one shared H100.", "r²SCAN single point in our DFT code, 4 runs (253 atoms): 46 to 71 s each on 16 vCPUs (AMD EPYC 9755, Intel Xeon 6975P-C).", "r²SCAN relaxation of a reaction's end in our DFT code, 4 runs (253 atoms): 69 to 257 s each on 16 vCPUs (AMD EPYC, Intel Xeon).", "r²SCAN elastic band in our DFT code (253 atoms): 1,353 s on 16 vCPUs (Intel Xeon).", "HSE06 relaxation in our DFT code (253 atoms): 280 s on 16 vCPUs (AMD EPYC).", "HSE06 single point with a search for lower states in our DFT code (253 atoms): 389 s on 32 vCPUs (AMD EPYC).", "HSE06 relaxation of a reaction's end in our DFT code, 2 runs (253 atoms): 14 to 15 s each on one H100.", "HSE06 elastic band in our DFT code (253 atoms): 91 s on one H100.", "HSE06 single point with a search for lower states in our DFT code, 3 runs (253 atoms): 29 to 39 s each on one H100.", "HISS single point with a search for lower states in our DFT code, 3 runs (253 atoms): 44 to 71 s each on one H100.", "HISS single point with a search for lower states in our DFT code (253 atoms): 376 s on 32 vCPUs (AMD EPYC).", "r²SCAN displacements of hydrogen in our DFT code, 3 runs (253 atoms): 180 to 288 s each on 16 vCPUs (Intel Xeon)."]}